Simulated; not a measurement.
{"formula": "C20H20S4Sn", "space_group": "I-4", "property": "Bader charges", "method": {"name": "r²SCAN+rVV10, with Bader's analysis of the density", "program": "our DFT code", "known_error": "In our tests on over 100 crystals, our DFT code's and VASP's mean charges of an element differed by 0.01 e in the median, and by about 0.3 e at most, in perchlorates, where our DFT code's match a calculation with all the electrons."}, "notes": ["Sites are numbered by element in the order of the structure's list, and are given only where an element's atoms differ by 0.05 e or more.", "A Bader charge is not an oxidation state: in a salt it's usually smaller, and in an alloy it also counts how the atoms share the space.", "Our own script averages the atoms' charges, and gives any maximum of the density on a bond between two like atoms of a non-metal or metalloid to those atoms.", "The values leave out spin–orbit coupling.", "The remaining notes are on the crystal's structure and ground state.", "In a crystal of molecules, the gap in r²SCAN+rVV10 was typically 35 to 45% narrower than by G₀W₀ in our tests."], "structure": {"cell": {"a": 11.426, "c": 7.587}, "sites": [["Sn", "2a", 0, 0, 0], ["C", "8g", 0.0032, 0.1585, 0.3396], ["C", "8g", 0.0127, 0.7058, 0.6116], ["C", "8g", 0.0391, 0.8581, 0.1713], ["C", "8g", 0.042, 0.7409, 0.4265], ["C", "8g", 0.1186, 0.6811, 0.3202], ["H", "8g", 0.0077, 0.6108, 0.6238], ["H", "8g", 0.0654, 0.0999, 0.4013], ["H", "8g", 0.0709, 0.2573, 0.6535], ["H", "8g", 0.08, 0.7358, 0.7041], ["H", "8g", 0.1016, 0.3343, 0.1497], ["S", "8g", 0.1352, 0.7475, 0.1198]], "relaxed_in": "r²SCAN+rVV10", "starting_structure": "a measured one from the Crystallography Open Database"}, "values": {"mean_charges_e": {"Sn": 1.75, "C": -0.19, "H": 0.05, "S": 0.25}, "charges_of_unlike_sites_e": {"C1": -0.05, "C2": -0.01, "C3": -0.62, "C4": 0.01, "C5": -0.29, "H1": 0.02, "H2": 0.07, "H3": 0.04, "H4": 0.03, "H5": 0.11}, "mean_basin_volumes_Å3": {"Sn": 18.1, "C": 11.5, "H": 6.7, "S": 26.4}}, "ground_state": {"method": "r²SCAN+rVV10", "program": "our DFT code", "energy_above_hull_meV_per_atom": 217, "magnetic_order": "none"}, "run_times": {"this_property": ["Our DFT code, r²SCAN+rVV10 single point with Bader charges (45 atoms, 96 k-points): 30 s on 16 vCPUs (AMD EPYC)."]}}